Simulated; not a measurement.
{"formula": "Ga2ZrCl6", "space_group": "P2_1/c", "property": "effective masses", "method": {"name": "r²SCAN+rVV10 without spin–orbit coupling or phonons, as the bare bands' conductivity masses, averaged over each edge's carriers at 300 K", "program": "The DFT code and BoltzTraP2 26.3.1", "known_error": "In our tests against HSE06 with spin–orbit coupling, r²SCAN's mean masses were 8% off for the electrons of 12 semiconductors and 13% off for the holes of nine, which were mostly too light."}, "notes": ["A carrier's mass is the harmonic mean over directions.", "The distance to the next band is the least at one k-point, among the states within 0.1 eV of the edge.", "The remaining notes are on the crystal's structure and ground state.", "The gap of a halide in r²SCAN+rVV10 is typically 25 to 35% too narrow, by our tests."], "caution": "The crystal's structure or ground state is in some doubt; see the notes after the results.", "values": {"electron_mass_mₑ": 2.3, "electron_masses_by_direction_mₑ": {"at 2° from c": 1.6, "along b": 2.0, "at 2° from the normal to the bc plane": 6.8}, "electron_density_of_states_mass_mₑ": 2.5, "effective_density_of_conduction_states_at_300_K_per_cm3": 1e+20, "conduction_bottom_at": "Γ", "distance_to_the_next_conduction_band_eV": 0.07, "hole_mass_mₑ": 1.9, "hole_masses_by_direction_mₑ": {"at 14° from the normal to the ab plane": 1.2, "at 14° from a": 1.5, "along b": 8.1}, "hole_density_of_states_mass_mₑ": 3.7, "effective_density_of_valence_states_at_300_K_per_cm3": 1.8e+20, "valence_top_at": "Γ", "distance_to_the_next_valence_band_eV": 0.0}, "structure": {"cell": {"a": 6.769, "b": 7.345, "c": 11.56, "beta": 123.8}, "sites": [["Ga", "4e", 0.2922, 0.0976, 0.7724], ["Zr", "2a", 0, 0, 0], ["Cl", "4e", 0.148, 0.0234, 0.2492], ["Cl", "4e", 0.2301, 0.7173, 0.0499], ["Cl", "4e", 0.3446, 0.1805, 0.0419]], "relaxed_in": "r²SCAN+rVV10", "starting_structure": "a calculated one from the Alexandria database"}, "ground_state": {"method": "r²SCAN+rVV10", "program": "dft", "energy_above_hull_meV_per_atom": 44, "magnetic_order": "none"}, "notes_on_the_results": {"notes": ["The remaining notes are on the crystal's structure and ground state.", "The crystal's relaxation moved far from the starting structure."]}, "run_times": {"this_property": ["r²SCAN+rVV10 single point with band energies, 5 runs (18 atoms, 24 k-points): from 10 s (bands at 39 k-points) to 37 s (bands at 269 k-points) on 16 vCPUs (Intel Xeon), summing to 2.5 min.", "r²SCAN+rVV10 single point with band energies (18 atoms, 24 k-points, bands at 1 k-point): 8 s on 4 vCPUs (AMD EPYC).", "BoltzTraP2, band interpolation and Boltzmann transport (18 atoms, 10 bands, 538 irreducible k-points): 6 s on 4 vCPUs (AMD EPYC).", "Together these used 41 vCPU-minutes."]}}